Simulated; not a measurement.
{"formula": "NaTaO3", "space_group": "Cmcm", "property": "orbital make-up of the electronic states", "method": {"name": "r²SCAN, with Löwdin's projections of the states", "program": "our DFT code", "known_error": "In our tests on 61 crystals, our DFT code and VASP agreed within 0.05 eV on a centre and 1 point on a share nine times in ten, but another choice of orbitals often changes a share by 10 to 60% of itself, and typically moves a centre by 0.1 eV, or by 0.3 for an early metal's d and 0.7 for a metal's p."}, "notes": ["Our DFT code projects the states on free atoms' orbitals, made orthogonal by Löwdin's method, and our own script averages over energy, so counts and shares are approximate.", "A shell's centre is the mean energy of the middle 80% of its filled states, over all its element's atoms, and its marks are the means around their 10% and 90% points. Its count includes its share of the bonds, so a formally empty shell has one too.", "What a shell has below the lowest energy that is counted, as in the 2s bands of N, O and F, is left out, so its count can be short.", "Energies are from the valence-band top, and states are counted down to −12 eV. A shell may have gaps between its marks, so its centre is a mean and needn't be a level. Weight in a distant band can pull a mark far out, and the centre too.", "The shares of the highest filled and the lowest empty state are means over any states that are degenerate with them. Those within 0.3 eV can differ, since a flatter band nearby can outweigh that state.", "The rest of the states lies in shells that aren't named, such as most elements' outer s, or in no orbital, as between the atoms. Most metals' empty p shells aren't projected on, so their neighbours' counts and shares take in part of that weight.", "These states are calculated without spin–orbit coupling, which would split Ta 5d.", "The remaining notes are on the crystal's structure and ground state.", "The gap in r²SCAN is typically 20 to 30% too narrow, by our tests.", "With spin–orbit coupling a gap in r²SCAN is usually too narrow, so it needn't be nearer the real one than the gap without."], "structure": {"cell": {"a": 7.722, "b": 7.804, "c": 7.815}, "sites": [["Na", "4c", 0, 0.0034, 0.25], ["Na", "4c", 0, 0.5114, 0.25], ["Ta", "8d", 0.25, 0.25, 0], ["O", "8e", 0.2067, 0, 0], ["O", "8f", 0, 0.2915, 0.0392], ["O", "8g", 0.2097, 0.7436, 0.25]], "relaxed_in": "r²SCAN", "starting_structure": "a calculated one from the Materials Project"}, "values": {"filled_shells": {"Ta 5d": {"electrons_per_atom": 2.3, "centre_eV": -3.79, "lower_mark_eV": -5.3, "upper_mark_eV": -2.0}, "O 2p": {"electrons_per_atom": 5.0, "centre_eV": -2.33, "lower_mark_eV": -4.7, "upper_mark_eV": -0.6}}, "shares_within_0.3_eV_of_the_valence_band_top_percent": {"O 2p": 99, "the rest": 1}, "shares_within_0.3_eV_of_the_conduction_band_bottom_percent": {"Ta 5d": 96, "O 2p": 3, "the rest": 1}, "shares_of_the_highest_filled_state_percent": {"O 2p": 99, "the rest": 1}, "shares_of_the_lowest_empty_state_percent": {"Ta 5d": 98, "O 2p": 2}}, "ground_state": {"method": "r²SCAN", "program": "our DFT code", "energy_above_hull_meV_per_atom": 0, "magnetic_order": "none"}, "run_times": {"this_property": ["Our DFT code, r²SCAN single point with density of states (20 atoms, 100 k-points, 700-point k-mesh for the density of states): 19 s on 16 vCPUs (AMD EPYC)."]}}